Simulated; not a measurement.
{"formula": "Sr2TaO3N", "space_group": "Immm", "property": "infrared spectrum", "method": {"name": "r²SCAN, from the harmonic vibrations at Γ and the Born charges", "program": "dft", "known_error": "In our tests of r²SCAN on 200 measured infrared and Raman lines of 41 crystals, half of the frequencies were within 1.6% and nine in ten within 7%, soft ones worst, but no intensity was compared with a measurement."}, "notes": ["By symmetry, the optical modes are 2Ag + 2B2g + 2B3g, seen in Raman spectra alone; and 4B1u + 4B2u + 4B3u, seen in infrared spectra alone.", "Only a few kinds of bond are examined in naming a mode's motion, so it may also stretch others.", "The lines are at their harmonic, transverse frequencies, and a negative one is imaginary. Stability away from Γ wasn't calculated. Intensities are areas, averaged over directions and for a mole of the formula as it's written. A relative one has the largest as 100, and is null where symmetry forbids the line. Brackets give the direction of the field that is absorbed. Only the main shares of the kinetic energy are given.", "The values leave out spin–orbit coupling."], "caution": "Some of these results are doubtful; see the notes after them.", "structure": {"cell": {"a": 4.004, "b": 4.054, "c": 12.662}, "sites": [["Sr", "4i", 0, 0, 0.3547], ["Ta", "2a", 0, 0, 0], ["O", "2b", 0, 0.5, 0.5], ["O", "4i", 0, 0, 0.1605], ["N", "2d", 0.5, 0, 0.5]], "relaxed_in": "r²SCAN", "starting_structure": "a calculated one from the Materials Project"}, "values": {"infrared_active_lines": 12, "strongest_line_cm-1": null, "as_calculated_for_the_unstable_structure": {"strongest_line_cm-1": null, "its_intensity_km_per_mol": null, "total_intensity_km_per_mol": 12889, "highest_polar_longitudinal_frequency_cm-1": 811, "lines": [{"frequency_cm-1": -168, "symmetry": "B2u (∥ b)", "relative_intensity": 100, "raman_active": false, "kinetic_energy": "O 55%, Ta 27%, N 18%", "motion": "stretches Ta–N"}, {"frequency_cm-1": -89, "symmetry": "B3u (∥ a)", "relative_intensity": 32, "raman_active": false, "kinetic_energy": "N 70%, Ta 20%"}, {"frequency_cm-1": 81, "symmetry": "B3u (∥ a)", "relative_intensity": 23, "raman_active": false, "kinetic_energy": "O 71%, Sr 27%"}, {"frequency_cm-1": 98, "symmetry": "B2g", "relative_intensity": null, "raman_active": true, "kinetic_energy": "Sr 95%"}, {"frequency_cm-1": 106, "symmetry": "B3g", "relative_intensity": null, "raman_active": true, "kinetic_energy": "Sr 98%"}, {"frequency_cm-1": 119, "symmetry": "B2u (∥ b)", "relative_intensity": 3, "raman_active": false, "kinetic_energy": "Sr 56%, Ta 28%"}, {"frequency_cm-1": 165, "symmetry": "B3u (∥ a)", "relative_intensity": 0, "raman_active": false, "kinetic_energy": "Ta 36%, Sr 29%, O 23%"}, {"frequency_cm-1": 170, "symmetry": "B1u (∥ c)", "relative_intensity": 2, "raman_active": false, "kinetic_energy": "Sr 55%, Ta 34%"}, {"frequency_cm-1": 203, "symmetry": "Ag", "relative_intensity": null, "raman_active": true, "kinetic_energy": "Sr 100%"}, {"frequency_cm-1": 225, "symmetry": "B2u (∥ b)", "relative_intensity": 3, "raman_active": false, "kinetic_energy": "O 94%"}, {"frequency_cm-1": 249, "symmetry": "B2g", "relative_intensity": null, "raman_active": true, "kinetic_energy": "O 95%"}, {"frequency_cm-1": 273, "symmetry": "B1u (∥ c)", "relative_intensity": 0, "raman_active": false, "kinetic_energy": "O 61%, N 34%"}, {"frequency_cm-1": 277, "symmetry": "B3g", "relative_intensity": null, "raman_active": true, "kinetic_energy": "O 98%"}, {"frequency_cm-1": 322, "symmetry": "B1u (∥ c)", "relative_intensity": 41, "raman_active": false, "kinetic_energy": "O 46%, N 33%, Ta 20%", "motion": "stretches Ta–O"}, {"frequency_cm-1": 513, "symmetry": "B1u (∥ c)", "relative_intensity": 11, "raman_active": false, "kinetic_energy": "O 71%, N 29%", "motion": "stretches Ta–O"}, {"frequency_cm-1": 585, "symmetry": "B2u (∥ b)", "relative_intensity": 44, "raman_active": false, "kinetic_energy": "N 75%, O 25%", "motion": "stretches Ta–N"}, {"frequency_cm-1": 622, "symmetry": "Ag", "relative_intensity": null, "raman_active": true, "kinetic_energy": "O 100%", "motion": "stretches Ta–O"}, {"frequency_cm-1": 628, "symmetry": "B3u (∥ a)", "relative_intensity": 19, "raman_active": false, "kinetic_energy": "O 86%", "motion": "stretches Ta–O"}]}}, "ground_state": {"method": "r²SCAN", "program": "dft", "energy_above_hull_meV_per_atom": 46, "magnetic_order": "none"}, "notes_on_the_results": {"notes": ["The mode at 168i cm⁻¹ would give the strongest line if its frequency were real. No line or strength counts as a value, since the structure is unstable.", "The Born charges, as means over directions and each element's atoms, are 2.44 for Sr, 8.19 for Ta, −2.87 for O and −4.44 for N. A line's dipole needn't follow from the mean Born charges, since their principal values run from 5.53 to 11.51 for Ta, from −5.68 to −1.42 for O and from −8.51 to −1.89 for N.", "An imaginary frequency means that in r²SCAN the crystal would distort along that vibration. Moving the atoms along the vibration at 168i cm⁻¹ would lower the space group to Imm2.", "The remaining notes are on the crystal's structure and ground state.", "The crystal lies 46 meV per atom above another structure of this formula, one from OQMD in space group Cmcm.", "At its size, the gap in r²SCAN is typically 20 to 40% too narrow, by our tests, and can be under half the real one."]}, "run_times": {"this_property": ["r²SCAN DFPT Γ-point phonons, permittivity and Born charges with their ground state (7 atoms, 240 k-points, further k-points of its own for the field's response): 2.9 min on 4 vCPUs (Intel Xeon 6975P-C)."]}}